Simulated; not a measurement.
{"formula": "MgAl2O4", "space_group": "Fd-3m", "property": "a U for most anions' p and metals' d shells, and the gap", "method": {"name": "ACBN0, starting from the crystal as relaxed in r²SCAN", "program": "Octopus 16.4; Quantum ESPRESSO 7.5", "run_in": "PBEsol+U by ACBN0", "as_run": ["Octopus calculated a U, less its J, for each shell below, from its own orbitals and occupations by ACBN0, self-consistently in PBEsol, without spin or spin–orbit coupling and with no atom moved."], "by_quantity": ["band gap: PBEsol with ACBN0's U's"], "in_general": "ACBN0 gives most anions' p shells and most metals' filled or filling d shells a U, from their Hartree–Fock energy, self-consistently in PBEsol without spin–orbit coupling. Its orbitals aren't orthogonalised, which can change gaps by 1 eV. A magnet starts from its ground state's order, and its orbitals' states aren't searched. On 67 crystals, four magnetic, our tests missed measured gaps by 0.5 eV on average, and by up to 2.4. Octopus calculates the U's and the bands, and Quantum ESPRESSO checks the gap with the same U's. Our own scripts read the gaps from them."}, "notes": ["Octopus calculated a U, less its J, for each shell below, from its own orbitals and occupations by ACBN0, self-consistently in PBEsol, without spin or spin–orbit coupling and with no atom moved.", "Hubbard U: O 2p 9.77 eV. No other shell gets one. A state counts towards a U by its share on that shell, so the U is smaller, often by half, where the shell's band mixes with another.", "The band edges were sought on the k-mesh, and at the ground state's own edges and nearest valleys."], "values": {"band_gap_by_ACBN0_in_eV": 8.76, "mean_U_of_the_most_electronegative_anion's_p_shell_by_ACBN0_in_eV": 9.8}, "structure": {"origin_choice": 2, "cell": {"a": 8.084}, "sites": [["Mg", "8a", 0.125, 0.125, 0.125], ["Al", "16d", 0.5, 0.5, 0.5], ["O", "32e", 0.2636, 0.2636, 0.2636]], "relaxed_in": "r²SCAN", "starting_structure": "a measured one from the Crystallography Open Database"}, "notes_on_the_results": {"notes": ["Band gap: those U's give 8.76 eV (Quantum ESPRESSO, which checks it, gives 8.79 eV). It is indirect, and the least direct one is 8.77 eV. In plain PBEsol, on the same structure, the gap is 5.32 eV."]}, "run_times": {"this_calculation": ["Octopus, PBEsol ACBN0 self-consistent DFT+U ground state with a second run without U (14 atoms, 4×4×4 k-mesh, 34×34×34 real-space grid): 11 min on 16 vCPUs (Intel Xeon)."]}}